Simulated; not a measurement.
{"series": "Responses to fields and strains: Fluorite oxides with 1 Ca on cation sites and 1 anion vacancy, in a cell of 32 formula units, as a (111) film at -3% strain", "what_changes": "the host", "about": "These values are gathered from the members' own records, and the series may have further members that aren't given here. A pair of members is compared in the methods that have both. The methods disagree on it if two put it in opposite orders, each by more than any stated margin, and it's otherwise too close to tell if one is within that margin. Signs are counted likewise. A percentage is null where the mean size is within the margin. Agreement between methods doesn't show that they're right.", "quantities": [{"quantity": "the polar phase's static permittivity normal to the film", "methods_and_checks": ["DFT, for one domain at 0 K, from structures that the learned potential PET-MAD proposed. Each functional has its own relaxations. Against measurements, the static permittivity of stress-free cells in r²SCAN+rVV10 had errors of −31 to +145% (8 values) in HfO2 and its alloys and −11 to +27% (6 values) in ZrO2 and its alloys."], "members": [{"member": "Hf0.5Zr0.5O2", "r²SCAN+rVV10": 24.7, "r²SCAN": 25.8, "PBEsol": 26.3, "LDA": 25.0}, {"member": "HfO2", "r²SCAN+rVV10": 22.3, "r²SCAN": 23.2, "PBEsol": 23.8, "LDA": 22.4}, {"member": "ZrO2", "r²SCAN+rVV10": 27.1, "r²SCAN": 28.3, "PBEsol": 28.8, "LDA": 27.3}], "agreement": {"margin": 0.3, "all methods": {"on_each_member's_sign": {"agree": 3, "disagree": 0}, "on_each_pair's_order": {"agree": 3, "disagree": 0}}, "r²SCAN against r²SCAN+rVV10": {"on_each_member's_sign": {"agree": 3, "disagree": 0}, "on_each_pair's_order": {"agree": 3, "disagree": 0}, "mean_difference": 1.07, "mean_absolute_difference_as_percent_of_the_mean_size": 4.3, "mean_absolute_difference_in_changes_between_members_as_percent_of_their_mean_size": 6.3}, "PBEsol against r²SCAN+rVV10": {"on_each_member's_sign": {"agree": 3, "disagree": 0}, "on_each_pair's_order": {"agree": 3, "disagree": 0}, "mean_difference": 1.6, "mean_absolute_difference_as_percent_of_the_mean_size": 6.5, "mean_absolute_difference_in_changes_between_members_as_percent_of_their_mean_size": 4.2}, "LDA against r²SCAN+rVV10": {"on_each_member's_sign": {"agree": 3, "disagree": 0}, "on_each_pair's_order": {"agree": 3, "disagree": 0}, "mean_difference": 0.2, "mean_absolute_difference_as_percent_of_the_mean_size": 0.8, "mean_absolute_difference_in_changes_between_members_as_percent_of_their_mean_size": 4.2}}}, {"quantity": "the polar phase's e33, in C/m²", "methods_and_checks": ["DFT, for one domain at 0 K, from structures that the learned potential PET-MAD proposed. Each functional has its own relaxations. Signs are for an axis along the polarisation, as counted from the fluorite structure. This quantity wasn't checked against measurements in HfO2 or ZrO2."], "members": [{"member": "Hf0.5Zr0.5O2", "r²SCAN+rVV10": -2.44, "r²SCAN": -2.08, "PBEsol": -2.29, "LDA": -2.83}, {"member": "HfO2", "r²SCAN+rVV10": -2.07, "r²SCAN": -1.79, "PBEsol": -1.96, "LDA": -2.26}, {"member": "ZrO2", "r²SCAN+rVV10": -2.86, "r²SCAN": -2.45, "PBEsol": -2.71, "LDA": -3.49}], "agreement": {"margin": 0.015, "all methods": {"on_each_member's_sign": {"agree": 3, "disagree": 0}, "on_each_pair's_order": {"agree": 3, "disagree": 0}}, "r²SCAN against r²SCAN+rVV10": {"on_each_member's_sign": {"agree": 3, "disagree": 0}, "on_each_pair's_order": {"agree": 3, "disagree": 0}, "mean_difference": 0.35, "mean_absolute_difference_as_percent_of_the_mean_size": 14.2, "mean_absolute_difference_in_changes_between_members_as_percent_of_their_mean_size": 16.5}, "PBEsol against r²SCAN+rVV10": {"on_each_member's_sign": {"agree": 3, "disagree": 0}, "on_each_pair's_order": {"agree": 3, "disagree": 0}, "mean_difference": 0.137, "mean_absolute_difference_as_percent_of_the_mean_size": 5.6, "mean_absolute_difference_in_changes_between_members_as_percent_of_their_mean_size": 5.1}, "LDA against r²SCAN+rVV10": {"on_each_member's_sign": {"agree": 3, "disagree": 0}, "on_each_pair's_order": {"agree": 3, "disagree": 0}, "mean_difference": -0.403, "mean_absolute_difference_as_percent_of_the_mean_size": 16.4, "mean_absolute_difference_in_changes_between_members_as_percent_of_their_mean_size": 55.7}}}, {"quantity": "the polar phase's d33 with its plane clamped, in pm/V", "methods_and_checks": ["DFT, for one domain at 0 K, from structures that the learned potential PET-MAD proposed. Each functional has its own relaxations. Signs are for an axis along the polarisation, as counted from the fluorite structure. This quantity wasn't checked against measurements in HfO2 or ZrO2."], "members": [{"member": "Hf0.5Zr0.5O2", "r²SCAN+rVV10": -5.48, "r²SCAN": -6.04, "PBEsol": -5.61, "LDA": -5.53}, {"member": "HfO2", "r²SCAN+rVV10": -4.0, "r²SCAN": -4.46, "PBEsol": -4.19, "LDA": -3.69}, {"member": "ZrO2", "r²SCAN+rVV10": -6.57, "r²SCAN": -7.33, "PBEsol": -6.86, "LDA": -7.18}], "agreement": {"margin": 0.05, "all methods": {"on_each_member's_sign": {"agree": 3, "disagree": 0}, "on_each_pair's_order": {"agree": 3, "disagree": 0}}, "r²SCAN against r²SCAN+rVV10": {"on_each_member's_sign": {"agree": 3, "disagree": 0}, "on_each_pair's_order": {"agree": 3, "disagree": 0}, "mean_difference": -0.593, "mean_absolute_difference_as_percent_of_the_mean_size": 11.1, "mean_absolute_difference_in_changes_between_members_as_percent_of_their_mean_size": 11.7}, "PBEsol against r²SCAN+rVV10": {"on_each_member's_sign": {"agree": 3, "disagree": 0}, "on_each_pair's_order": {"agree": 3, "disagree": 0}, "mean_difference": -0.203, "mean_absolute_difference_as_percent_of_the_mean_size": 3.8, "mean_absolute_difference_in_changes_between_members_as_percent_of_their_mean_size": 6.2}, "LDA against r²SCAN+rVV10": {"on_each_member's_sign": {"agree": 3, "disagree": 0}, "on_each_pair's_order": {"agree": 3, "disagree": 0}, "mean_difference": -0.117, "mean_absolute_difference_as_percent_of_the_mean_size": 6.0, "mean_absolute_difference_in_changes_between_members_as_percent_of_their_mean_size": 35.8}}}, {"quantity": "the tetragonal phase's static permittivity normal to the film, with its fourfold axis at about 55° to the film's normal", "methods_and_checks": ["DFT, for one domain at 0 K, from structures that the learned potential PET-MAD proposed. Each functional has its own relaxations. Against measurements, the static permittivity of stress-free cells in r²SCAN+rVV10 had errors of −31 to +145% (8 values) in HfO2 and its alloys and −11 to +27% (6 values) in ZrO2 and its alloys."], "members": [{"member": "Hf0.5Zr0.5O2", "note": "In every method the tetragonal cell has distorted with the cell's own period, and only 4 to 11% of the Hf and Zr that could have eight bonds keep them. That can halve its permittivity.", "r²SCAN+rVV10": 18.4, "r²SCAN": 17.8, "PBEsol": 18.3, "LDA": 20.8}, {"member": "HfO2", "note": "In every method the tetragonal cell has distorted with the cell's own period, and only 7% of the Hf and Zr that could have eight bonds keep them. That can halve its permittivity.", "r²SCAN+rVV10": 23.3, "r²SCAN": 24.5, "PBEsol": 26.5, "LDA": 24.3}, {"member": "ZrO2", "note": "In r²SCAN+rVV10 and PBEsol the tetragonal cell has distorted with the cell's own period, and only 33% of the Hf and Zr that could have eight bonds keep them. That can halve its permittivity. The other methods are in a less distorted form.", "r²SCAN+rVV10": 35.0, "PBEsol": 46.1, "LDA": 36.3}], "agreement": {"margin": 0.4, "all methods": {"on_each_member's_sign": {"agree": 3, "disagree": 0}, "on_each_pair's_order": {"agree": 3, "disagree": 0}}, "PBEsol against r²SCAN+rVV10": {"on_each_member's_sign": {"agree": 3, "disagree": 0}, "on_each_pair's_order": {"agree": 3, "disagree": 0}, "mean_difference": 4.73, "mean_absolute_difference_as_percent_of_the_mean_size": 18.8, "mean_absolute_difference_in_changes_between_members_as_percent_of_their_mean_size": 67.5}, "LDA against r²SCAN+rVV10": {"on_each_member's_sign": {"agree": 3, "disagree": 0}, "on_each_pair's_order": {"agree": 3, "disagree": 0}, "mean_difference": 1.57, "mean_absolute_difference_as_percent_of_the_mean_size": 6.1, "mean_absolute_difference_in_changes_between_members_as_percent_of_their_mean_size": 8.4}, "r²SCAN against r²SCAN+rVV10": {"on_each_member's_sign": {"agree": 2, "disagree": 0}, "on_each_pair's_order": {"agree": 1, "disagree": 0}, "mean_difference": 0.3, "mean_absolute_difference_as_percent_of_the_mean_size": 4.3, "mean_absolute_difference_in_changes_between_members_as_percent_of_their_mean_size": 36.7}}}]}